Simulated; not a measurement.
{"formula": "C14H28Co3N6O20P4", "space_group": "P-1", "property": "band gap and magnetic moments under pressure", "method": {"name": "r²SCAN+rVV10, from cells of slightly less and more volume with the shape and atoms relaxed, at 0 K", "program": "dft", "known_error": "In our tests of r²SCAN on nine mostly stiff crystals without moments, the gap's dE/d ln V was on average 1.0 eV from the measured one and its dE/dP 7 meV per GPa, though a soft crystal's error per GPa can be many times that, and those tests say nothing of a magnet's slopes."}, "notes": ["Its molecules, chains or layers are only weakly bound to one another, so the modulus, and any slope per GPa, is rough.", "The remaining notes are on the crystal's structure and ground state.", "Without a U, the gap in r²SCAN+rVV10 of a compound with moments on an open d shell can be several times too narrow.", "r²SCAN+rVV10 can choose the wrong magnetic order, or give one to a crystal that really has none."], "caution": "Some of these results are doubtful; see the notes after them.", "structure": {"cell": {"a": 6.417, "b": 8.969, "c": 12.426, "alpha": 75.86, "beta": 80.57, "gamma": 79.67}, "sites": [["N", "2i", -0.0218, 0.33, 0.3566], ["N", "2i", 0.0443, 0.4249, 0.6531], ["N", "2i", 0.2549, 0.5853, 0.9447], ["H", "2i", 0.0303, 0.5075, 0.8738], ["H", "2i", 0.1218, 0.214, 0.6109], ["H", "2i", 0.0425, 0.2147, 0.354], ["H", "2i", 0.1659, 0.3638, 0.9727], ["H", "2i", 0.1543, 0.7144, 0.3804], ["H", "2i", 0.1946, 0.6994, 0.9114], ["H", "2i", 0.2478, 0.1745, 0.8246], ["H", "2i", 0.2614, 0.4292, 0.3478], ["H", "2i", 0.2984, 0.5851, 0.023], ["H", "2i", 0.3539, 0.6819, 0.6404], ["H", "2i", 0.274, 0.1797, 0.1153], ["H", "2i", 0.383, 0.3624, 0.6518], ["H", "2i", 0.3896, 0.5473, 0.8951], ["H", "2i", 0.4808, 0.8441, 0.9233], ["Co", "1a", 0, 0, 0], ["Co", "2i", 0.4368, 0.0233, 0.2883], ["C", "2i", 0.0107, 0.7276, 0.3403], ["C", "2i", 0.0462, 0.8259, 0.2202], ["C", "2i", 0.0899, 0.4842, 0.9546], ["C", "2i", 0.091, 0.4428, 0.3503], ["C", "2i", 0.2341, 0.6095, 0.6447], ["C", "2i", 0.2493, 0.4545, 0.6501], ["C", "2i", 0.476, 0.0893, 0.4923], ["P", "2i", 0.0244, 0.9708, 0.767], ["P", "2i", 0.3198, 0.7848, 0.145], ["O", "2i", 0.0226, 0.1294, 0.114], ["O", "2i", 0.0941, 0.193, 0.854], ["O", "2i", 0.1132, 0.0513, 0.3151], ["O", "2i", 0.258, 0.9482, 0.7243], ["O", "2i", 0.2924, 0.8849, 0.0265], ["O", "2i", 0.3719, 0.6129, 0.1442], ["O", "2i", 0.4108, 0.1935, 0.1344], ["O", "2i", 0.3981, 0.1654, 0.4053], ["O", "2i", 0.4717, 0.8409, 0.2041], ["O", "2i", 0.5175, 0.1461, 0.5678]], "relaxed_in": "r²SCAN+rVV10", "starting_structure": "a measured one from the Crystallography Open Database"}, "values": {"gap_slope_with_pressure_meV_per_GPa": -0.5, "gap_slope_with_log_volume_eV": 0.01, "least_direct_gap_slope_with_log_volume_eV": 0.03, "log_moment_slope_with_log_volume": -0.01, "hydrostatic_bulk_modulus_GPa": 21.7}, "ground_state": {"method": "r²SCAN+rVV10", "program": "dft", "energy_above_hull_meV_per_atom": 176, "band_gap_eV": 1.45, "magnetic_order": "antiferromagnetic"}, "notes_on_the_results": {"notes": ["With 2% less and more volume (steps of 0.02 in ln V), and the shape and atoms relaxed, in the same magnetic order, the pressure changes by +0.48 and −0.38 GPa, which is a bulk modulus of 21.7 GPa. Each 1% of volume changes a by 0.09%, b by 0.16% and c by 0.53%, and the angles too.", "The r²SCAN+rVV10 gap changes by +2 meV when squeezed and by +2 meV when stretched, so dE/d ln V is 0.01 eV and dE/dP is −0.5 meV per GPa. The two sides differ, so that slope is rough.", "The gap stays direct, so the least direct gap has nearly the same slope.", "The integral of the spin density's size, which is 0.12 μB per atom, changes by +0.03% when squeezed and by −0.03% when stretched, so d ln m/d ln V is −0.01.", "A slope of under 1 eV in the volume is within the method's error, so even its sign is unsure."]}, "run_times": {"this_property": ["r²SCAN+rVV10 relaxation in a fixed cell, 11 runs (150 atoms, 36 k-points, spin-polarised): from 6.6 min (5 steps) to 20 min (11 steps) on 16 vCPUs, summing to 2.8 h.", "r²SCAN+rVV10 single point with band energies, 3 runs (150 atoms, 36 k-points, spin-polarised): from 1.9 min to 3.4 min (both of those: bands at 34 k-points) on 16 vCPUs, summing to 7.7 min.", "Together these used 46 vCPU-hours."]}}